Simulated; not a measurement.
{"property": "capture of carriers at a defect's level", "host": "crystalline InGaZnO₄, with Ga and Zn ordered in rows", "formula": "InGaZnO4", "space_group": "P2/m", "defect": "Se on a site of O", "symbol": "Se_O", "level": "(+2/+1)", "lies_on": "site 3 of O's 4 kinds (2 Ga and 2 Zn at a mean 2.03 Å in the crystal)", "series": ["Capture at the levels of Se_O in crystalline InGaZnO₄, with Ga and Zn ordered in rows", "Capture at the (+2/+1) level of Se_O in crystalline InGaZnO₄, with Ga and Zn ordered in rows, alone and with a neighbouring defect", "Capture at the (+2/+1) level of defects on a site of O in crystalline InGaZnO₄, with Ga and Zn ordered in rows", "Capture at the (+2/+1) level of Se on an anion's site, in several hosts"], "method": "Every value is calculated by DFT, and not measured, in our plane-wave PAW DFT code. Each is under its method's name: the screened hybrid HSE06; DD-r²SCAN, which is r²SCAN with a share of 1/ε∞ = 0.247 of unscreened exact exchange; the middle-range hybrid HISS; or plain r²SCAN, whose gap is too narrow. The cell has 168 sites, on r²SCAN's lattice, with one mean-value k-point and smooth cutoffs centred on 510 eV (HSE06 and HISS) and 540 eV (DD-r²SCAN and r²SCAN). Each charge's start came from a search of many sites, shapes and spins in r²SCAN and HSE06. HSE06 relaxed those starts. To find two states that a downhill path joins, one charge's structure is then given the other charge and relaxed. Each method relaxed both states at those spins, and followed each along the line through the minima, with closed shells kept unpolarised. Lower electronic states were searched for at both minima's structures, and not at the other points. The points take a looser SCF tolerance than the default, which moved a test's energy by under 0.2 meV. Where the carrier leaves its orbital on the defect, the difference of the two curves is extended as a straight line. Levels have Kumagai and Oba's correction (Phys. Rev. B 89, 195205), and count from that method's own band edges. The ions beyond the cell are added, as a second vibration that a point charge displaces, to the relaxation energies, Huang–Rhys factors, light, barriers and cross-sections. Cross-sections follow Alkauskas, Yan and Van de Walle (Phys. Rev. B 90, 075202), on each method's anharmonic curves. All take HSE06's electron–phonon coupling with the bands within 26 meV of the edge, uncorrected for the cell's charge, and a point charge's Sommerfeld factor at HSE06's harmonic mean mass. That analysis is by our own code. There is no spin–orbit coupling, dispersion term, vibrational entropy or narrowing of the gap by vibrations.", "lab_check": {"result": "This kind missed most of the marks that were set before it was compared with measurements. Only its levels passed. The figures are HSE06's, mostly for Si, Ge and GaN, and no gate oxide or silicon nitride was checked.", "levels": "Passed in HSE06 and DD-r²SCAN, and missed in the other two. 55 of 57 were found, and missed by 0.13 eV on average (10% of the gap), and by up to 0.67. DD-r²SCAN's missed by 0.13, HISS's by 0.18 and r²SCAN's by 0.28. Differences within a host missed by 0.14 eV, which is 90% of their mean size, though those over 0.2 eV had the right sign in 93% of pairs. The only three in oxides (Ga₂O₃ and ZnO) were all about 0.4 eV too shallow (34 to 71% of their depth). HSE06's gaps of GaN and AlN are 8% too narrow, and the other hybrids' 5 to 16% too wide. Oxides' gaps may be further off.", "relaxation_energies": "Missed. 20 were too large by 0.17 eV on average (53% of the measured mean), as an offset and not a factor, and the other hybrids' were larger still. In GaN about 0.07 eV of that comes from how the measured ones are defined. Changes within a host were good to 28%, and those over 0.1 eV had the right sign in 96% of pairs. Ten phonon energies were 37% too low, largely as they leave out the ions beyond the cell.", "light": "Missed. All 16 energies were too low, by 0.45 eV on average (17%; DD-r²SCAN's missed by 12% and HISS's by 11%) and by up to 1.3 in ZnO, though changes over 0.2 eV within a host all had the right sign. Ten widths in GaN were within 11% on average, but their order was unreliable.", "cross_sections": "Missed badly. 30 of 44 got a value. The 16 that release under three times their relaxation energy were off by a median factor of 10, and by up to 10⁵. The other 14 were off by a median factor of about 6,000, and by up to 10¹⁰ or more, nearly all too low, as were all 7 at attractive centres.", "barriers": "Missed. The cross-sections' own had a value for only 11, which missed by 0.02 eV on average, or as much as their size. Of the 16 classical barriers on the curves, 8 were under 0.1 eV, and the rest were 0.12 to 2.3 eV. So a high barrier or a small cross-section here doesn't show that the real capture is slow."}, "known_error": "A random sample, of 69 levels of 25 defects, was repeated in HSE06 in a cell about twice as large, at one k-point. In gaps over 2 eV the levels moved by 0.3% of the gap on average, the relaxation energies by 1.5% of their mean and the barriers by 5% of theirs. In narrower gaps those were 1.3%, 7% and 27%, the last mostly in a few cases. Cross-sections typically moved under twofold, but at worst by over 10⁵ (in Ge). By the later, fuller set of those repeats, about one in nine distances between the minima, and one in seven Huang–Rhys factors, moved by 10% or more. Searching 26 crossings in all coordinates changed their barriers by about 20% of their mean, and lowered 5 by over 0.1 eV. In a small cell, VASP's HSE06 repeated 172 sums of the two relaxation energies to 0.3% of their mean in the wider gaps, and to 0.5% in the narrower. In one more it ended in another electronic state, and was 55% higher. A barrier that rests on an extended curve is rough. Searching 47 defects again, with three times the random moves, found a state that was over 0.1 eV lower at 5 of their 154 stable charges (3%), all in oxides.", "definitions": "Q is the mass-weighted distance along the straight line from the higher charge's minimum (x = 0) to the lower's (x = 1). A charge's relaxation energy is its energy at the other's structure above its own minimum. Its phonon energy is from the cell's curvature along Q about that minimum, and its Huang–Rhys factor counts the phonons in its relaxation. A barrier on the curves is the least classical energy at which the two states meet, with the carrier at its band's edge. Tunnelling or a crossing off the line can make a real activation energy far lower, and a repulsive centre's field adds to it. Marcus's is (released − λ)²/4λ, for the mean relaxation energy λ, where the two are within twofold. A capture is inverted if it releases more than the final charge's relaxation energy. Light's energies are vertical ones, between the level and that band's edge. They're given where they lie in the gap and both charges keep the carrier on the defect, and don't show that it glows. A width is at half height, for a Gaussian. It takes one vibration along the line for all those in the cell, and so is narrower than they would give wherever soft and stiff ones both take part. A cross-section is for direct capture by many phonons alone, into one final structure, and is the coefficient over √(3kT/m), with the density-of-states mass. It leaves out capture through excited or hydrogen-like states, other vibrations, Auger capture and light, so a real one can be far larger. The carrier is taken to be in its band, though many oxides trap holes by themselves. A host's atom between the sites, with an empty site beside it, has sometimes just swung aside by about 1 Å, with its bonds whole. A small v is a vacancy.", "notes_with_values_in_HSE06_unless_they_name_another_method": ["Some of these results are doubtful; see the notes after them."], "band_gap_eV": {"HSE06": 3.02, "DD-r²SCAN": 4.08, "HISS": 4.04, "r²SCAN": 1.79}, "level_above_valence_band_eV": {"HSE06": 1.38, "DD-r²SCAN": 1.81, "HISS": 1.93, "r²SCAN": 0.2}, "distance_between_the_minima_u½Å": {"HSE06": 11.26, "DD-r²SCAN": 11.24, "HISS": 10.96, "r²SCAN": 11.78}, "longest_move_of_an_atom_Å": {"HSE06": 0.78, "DD-r²SCAN": 0.79, "HISS": 0.78, "r²SCAN": 0.78}, "part_of_each_relaxation_energy_from_ions_beyond_the_cell_eV": 0.26, "states": [{"charge": 2, "net_spin_μB": 0, "structure_in_HSE06": "One Se lies 0.71 Å from a 4-fold site of O, with 1 O at 1.81 Å, 1 Zn at 2.32 Å and 2 Ga at 2.42 Å. Of the host's other atoms, these have drawn apart: O–Zn from 1.98 to 2.68 Å.", "relaxation_is_a_rough_one_from_an_extended_curve_in": "r²SCAN", "relaxation_energy_eV": {"HSE06": 1.78, "DD-r²SCAN": 1.92, "HISS": 2.2, "r²SCAN": 0.93}, "phonon_energy_meV": {"HSE06": 32, "DD-r²SCAN": 34, "HISS": 36, "r²SCAN": 29}, "Huang_Rhys_factor": {"HSE06": 50.0, "DD-r²SCAN": 53.0, "HISS": 58.0, "r²SCAN": 27.0}}, {"charge": 1, "net_spin_μB": 1, "structure_in_HSE06": "One Se lies on a 4-fold site of O, with 2 Ga at 2.33 Å, 2 Zn at 2.35 to 2.51 Å and 4 O at 2.82 to 2.96 Å.", "relaxation_is_a_rough_one_from_an_extended_curve_in": "HSE06, DD-r²SCAN, HISS and r²SCAN", "relaxation_energy_eV": {"HSE06": 2.51, "DD-r²SCAN": 2.83, "HISS": 2.95, "r²SCAN": 2.4}, "phonon_energy_meV": {"HSE06": 20, "DD-r²SCAN": 20, "HISS": 21, "r²SCAN": 19}, "Huang_Rhys_factor": {"HSE06": 120.0, "DD-r²SCAN": 130.0, "HISS": 130.0, "r²SCAN": 110.0}}], "electron_capture": {"reaction": "Se_O(+2) + e⁻ → Se_O(+1)", "centre": "attractive", "energy_released_eV": {"HSE06": 1.63, "DD-r²SCAN": 2.27, "HISS": 2.11, "r²SCAN": 1.59}, "barrier_rests_on_an_extended_curve_in": "HSE06, DD-r²SCAN and HISS", "barrier_on_the_curves_eV": {"DD-r²SCAN": 0.07}, "Marcus's_barrier_eV": {"HSE06": 0.03, "DD-r²SCAN": 0.0, "HISS": 0.02}, "doubts_on_the_cross_section": "An attractive centre often captures much faster through its hydrogen-like states.", "direct_multiphonon_cross_section_at_300_K_cm²": {"HSE06": 1.8e-16, "DD-r²SCAN": 2.3e-14, "HISS": 1.3e-15, "r²SCAN": 2.8e-16}, "its_range_among_the_hybrids_in_decades": 2.1, "in_HSE06": {"coupling_eV_per_u½Å": 0.011, "coupling_taken_at": "Se_O(+1)", "Sommerfeld_factor_at_300_K": 14.0, "coefficient_at_300_K_cm³_per_s": 4.3e-09, "cross_section_cm²": {"150 K": 2.6e-18, "450 K": 9.4e-16}, "its_activation_energy_near_300_K_eV": 0.13}}, "hole_capture": {"reaction": "Se_O(+1) + h⁺ → Se_O(+2)", "centre": "repulsive", "energy_released_eV": {"HSE06": 1.38, "DD-r²SCAN": 1.81, "HISS": 1.93, "r²SCAN": 0.2}, "barrier_rests_on_an_extended_curve_in": "r²SCAN", "barrier_on_the_curves_eV": {"DD-r²SCAN": 0.01, "HISS": 0.06}, "Marcus's_barrier_eV": {"HSE06": 0.07, "DD-r²SCAN": 0.03, "HISS": 0.04}, "doubts_on_the_cross_section": "In HSE06 and r²SCAN the curves cross close to the minimum at which the coupling was taken, where a coupling that is linear in the move vanishes, so the cross-section may be off tenfold or more, mostly by being too small.", "direct_multiphonon_cross_section_at_300_K_cm²": {"HSE06": 7.7e-21, "r²SCAN": "under 1e-24"}, "in_HSE06": {"coupling_eV_per_u½Å": 0.012, "coupling_taken_at": "Se_O(+1)", "Sommerfeld_factor_at_300_K": 0.00055, "coefficient_at_300_K_cm³_per_s": 6.2e-14, "cross_section_cm²": {"150 K": 3e-23, "450 K": 7.9e-20}, "its_activation_energy_near_300_K_eV": 0.17}}, "agreement_between_methods": {"the_level_lies": {"in the gap's lower half": "HSE06, DD-r²SCAN, HISS and r²SCAN"}, "the_lower_barrier_on_the_curves_is": {"the hole's": "HSE06, DD-r²SCAN and HISS", "the electron's": "r²SCAN"}, "the_electron's_capture_is": {"not inverted": "HSE06, DD-r²SCAN, HISS and r²SCAN"}, "the_hole's_capture_is": {"not inverted": "HSE06, DD-r²SCAN, HISS and r²SCAN"}, "range_of_λ_among_the_hybrids_as_percent_of_its_mean": 18}, "atoms_in_HSE06": {"orbital_that_takes_the_carrier": "By Löwdin's projections at x = 0.43 and one k-point, which can make like atoms differ, it has 48% on Se1 (mostly p) and 24% on O1 (mostly p), and 1% on the half of the atoms that is furthest from the defect.", "bonds_and_near_distances_that_change_most_Å_from_+2_to_+1": ["O1–Se1 1.806 → 2.965", "O1–Zn1 2.681 → 1.943", "O4–Zn1 1.995 → 2.686", "Ga3–O5 2.884 → 2.209", "Zn2–Se1 3.003 → 2.513", "In1–O1 2.590 → 2.176"], "columns": "atom | place at x = 0, in Å from the defect's middle | move to x = 1, in Å | moments at x = 0 and 1, in μB | Bader charges likewise", "nearest_atoms": ["Se1 | 0.00 0.00 0.00 | -0.32 -0.17 0.51 | 0.00 0.51 | 0.04 -0.49", "O1 | 0.76 0.43 -1.58 | 0.46 0.30 -0.27 | 0.00 0.07 | -1.16 -1.29", "Zn1 | 1.88 1.14 0.75 | -0.21 -0.16 -0.73 | 0.00 0.02 | 1.23 1.25", "Ga1 | -2.25 0.88 0.09 | -0.10 0.02 -0.02 | 0.00 0.01 | 1.85 1.84", "Ga2 | -0.39 -2.39 0.12 | -0.03 -0.07 -0.05 | 0.00 0.01 | 1.86 1.84", "Zn2 | -0.34 -0.18 2.98 | -0.03 -0.01 0.05 | 0.00 0.06 | 1.32 1.31", "O2 | -0.43 -2.03 2.31 | -0.02 -0.09 0.23 | 0.00 0.09 | -1.32 -1.30", "O3 | -1.98 0.68 2.33 | -0.09 0.03 0.24 | 0.00 0.09 | -1.32 -1.30", "O4 | 1.45 0.86 2.68 | -0.07 -0.05 0.01 | 0.00 0.04 | -1.34 -1.33", "O5 | 1.41 2.83 0.18 | -0.05 -0.07 0.43 | 0.00 0.00 | -1.31 -1.32", "In1 | 1.22 2.73 -2.67 | 0.04 -0.06 -0.16 | 0.00 0.00 | 1.98 1.98", "Ga3 | 1.32 2.74 3.06 | 0.00 -0.06 -0.24 | 0.00 0.00 | 1.95 1.99"]}, "curves_in_HSE06": {"columns": "x | Q in u½Å | the cell's energy in eV above its own minimum, of Se_O(+2) | of Se_O(+1). Brackets mark a point that the curve leaves out, as one charge's electrons are changing their state there or before it, and a dash one that wasn't obtained.", "points": ["-0.31 | -3.52 | 2.663 | (4.601)", "-0.25 | -2.79 | 1.448 | (3.389)", "-0.18 | -1.99 | 0.628 | (2.570)", "-0.13 | -1.42 | 0.286 | (2.228)", "0.00 | 0.00 | 0.000 | (1.909)", "0.14 | 1.61 | 0.213 | 1.667", "0.29 | 3.22 | 0.630 | 1.238", "0.43 | 4.83 | 1.033 | 0.890", "0.57 | 6.43 | 1.311 | 0.595", "0.71 | 8.04 | 1.440 | 0.325", "0.86 | 9.65 | 1.471 | 0.100", "1.00 | 11.26 | 1.518 | 0.000", "1.18 | 13.26 | 1.816 | 0.225", "1.28 | 14.46 | 2.227 | 0.627", "1.41 | 15.86 | 3.017 | 1.426", "1.53 | 17.24 | 4.195 | 2.625"]}, "host_crystal": {"primitive_cell_Å": ["6.6346 0.0248 0.0275", "-1.6479 2.8543 0.0000", "1.6985 0.9806 8.6074"], "supercell_matrix": [[-2, -3, 1], [0, 3, -1], [-1, -3, -1]], "nearest_image_Å": 13.2, "means_over_directions_in_r²SCAN": {"optical_permittivity": 4.05, "static_permittivity": 11.9, "mean_longitudinal_optical_phonon_meV": 70}, "masses_of_one_band_and_valley_in_HSE06": {"electron": {"density_of_states": 0.25, "harmonic_mean": 0.25}, "hole": {"density_of_states": 2.1, "harmonic_mean": 1.7}}}, "notes_on_the_results": {"notes_with_values_in_HSE06_unless_they_name_another_method": ["Se_O(+1) is never the lowest charge (a negative U), by at least 0.18 eV: +2 and 0 are equal at 1.21 eV from the valence band's edge, though their lowest states and its own aren't all on one kind of site.", "In HSE06, DD-r²SCAN and HISS an atom moves by over 0.6 Å, so one straight vibration describes the change only roughly.", "In r²SCAN a curve has a hump between the minima, so the straight line is a poor path, and its barriers, phonon energies and cross-sections may be far off."]}, "run_times": ["HSE06 relaxation and search for lower electronic states in our DFT code, 3 runs (168 atoms): 24 to 48 s each on one H200.", "HSE06 in our DFT code: both charges' relaxations, the points of both curves, and the searches for lower electronic states (168 atoms): 291 s on one H200.", "HSE06 relaxation of the perfect supercell, and band edges in the primitive cell, in our DFT code (168 atoms): 20 s on one H200.", "HSE06 electron–phonon couplings with the band edges in our DFT code (168 atoms): 105 s on one H200.", "DD-r²SCAN in our DFT code: both charges' relaxations, the points of both curves, and the searches for lower electronic states (168 atoms): 340 s on one H200.", "DD-r²SCAN relaxation of the perfect supercell, and band edges in the primitive cell, in our DFT code (168 atoms): 27 s on one H200.", "HISS in our DFT code: both charges' relaxations, the points of both curves, and the searches for lower electronic states (168 atoms): 458 s on one H200.", "HISS relaxation of the perfect supercell, and band edges in the primitive cell, in our DFT code (168 atoms): 41 s on one H200.", "r²SCAN in our DFT code: both charges' relaxations, the points of both curves, and the searches for lower electronic states (168 atoms): 840 s on 32 vCPUs (AMD EPYC).", "r²SCAN relaxation of the perfect supercell, and band edges in the primitive cell, in our DFT code (168 atoms): 18 s on 32 vCPUs (AMD EPYC)."]}